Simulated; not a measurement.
{"material": "amorphous SiO₂/largely crystalline HfO₂ with an oxide layer of 75% Gd and 25% Ge", "family": "dipole layers between amorphous silica and largely crystalline hafnia", "design": {"dopant": "Ge", "codopant": "Gd", "share": 75}, "added_cations_1e14_per_cm2": {"Gd": 5.44, "Ge": 1.81}, "method": "Learned potentials made this structure. NEP89 quenched the two films, and PET-MAD relaxed them, and then, with every mass set to 25 u, melted the middle of the stack at 5000 K, held it at 3200 K for 4.5 ps, cooled it to 1400 K in 9 ps and then to 100 K, and relaxed it. r²SCAN in VASP at 420 eV (PAW, Γ point, dipole correction) then relaxed it for up to 12 steps, towards 0.12 eV/Å. Atoms tagged 0 stayed where the potentials put them, and those tagged 2 moved as one body. A threshold shift is the vacuum step of a blank, which is the same stack with a layer of HfO₂, less this stack's. The learned potential is poor for open 4f shells, so it melted Y in place of Gd, and only the DFT relaxation tells the two apart. There Gd is trivalent, with its 4f electrons held in the core, so their levels are left out of the gap. Our DFT code has no PAW file of Eu, Gd or Yb with 4f in the core, so VASP calculated these cells. The undoped ones are our DFT code's.", "check_against_measurements": "This method missed its check: for six elements, differences between mean shifts were 0.32 V off, where 0.25 was allowed and predicting no change gives 0.44. That supports a large change's direction, and not its size. The other quantities are unchecked. Measured with Gd alone, in other stacks: about −0.35 V from a cap of unknown dose, though +0.11 V without the gate's silicon overlayer (Caraveo-Frescas et al., Applied Physics Letters, 2012). No measured shift was compared for Ge.", "limits": "There is no silicon channel, gate metal or fixed charge, and the layer was put at the interface by hand. The potentials have no explicit long-range electrostatics. PET-MAD's energies favour large dipoles more than r²SCAN's do, so it probably exaggerates differences between layers. The slab's free faces can set its gap. The melt's height is fixed by an assumed volume for each oxide, which the added thickness mostly repeats.", "note": "This is one small glass. Its step scatters from glass to glass by 0.6 to 1.2 V, depending on the layer, so only the mean of many is a prediction. A state's shares are of its weight inside VASP's PAW spheres, and another division would give other shares.", "zero_of_the_shifts": "The blank only adds HfO₂ to HfO₂, which should shift nothing, yet its vacuum step lies 0.26 ± 0.05 V from that of the stack with no layer, for an unknown cause. So the zero of these shifts is unsure by about that much, and those from the blank were mostly more negative than the measured ones.", "threshold_shift_of_all_cells_V": {"mean": -0.382, "standard_error": 0.074, "cells": 127, "mean_from_the_stack_with_no_layer": -0.122}, "r2SCAN": {"vacuum_step_hafnia_less_silica_eV": -1.044, "slab_gap_eV": 4.492, "highest_filled_state_shares": {"O": 0.94, "Si": 0.0, "Hf": 0.05, "Ge": 0.0, "Gd": 0.0}, "lowest_empty_state_shares": {"O": 0.38, "Si": 0.04, "Hf": 0.09, "Ge": 0.12, "Gd": 0.37}, "threshold_shift_V": -0.5, "largest_force_left_eV_per_angstrom": 0.082, "dopants": {"Gd": {"effective_coordination_number": 5.62, "oxygen_bond_angstrom": 2.291, "share_of_its_oxygens_on_Si": 0.53, "share_of_its_oxygens_on_Hf": 0.56}, "Ge": {"effective_coordination_number": 4.43, "oxygen_bond_angstrom": 1.786, "share_of_its_oxygens_on_Si": 0.44, "share_of_its_oxygens_on_Hf": 0.67}}, "Si_O_Si_bridges": 41, "oxygens_on_one_Si": 15, "O_O_bonds": 0}, "structure_from_the_learned_potentials": {"cell_angstrom": [10.5, 10.5, 29.0], "elements": "O Si Si Si O O O Si O O O O O O O Si O O Si Si O O Si O O Si O O Si O Si O Si O Si O O O Si O O O O O Si Si O O O Si O O O O Si O O Si O O O O O Si O Si O Si Si Si O O O O O Hf O Hf O O Hf Hf Hf Hf Hf O O O Hf O O O O Hf O Hf O O O O O O O O O O O O O Hf O Hf Hf O Hf Hf O O O O Hf Hf O O O Hf O O Hf O Hf Hf Hf O O O Hf O O O O Hf O O O O O Ge Ge O O O Gd O Gd O Gd Gd O O O Gd O Gd O", "tags": "111010100110101011000100100011101000011111101111011010101000010100111010111121111111212121222221221212221222122122211111211122211122221122122121111111111111111111111", "positions_angstrom": [[6.349, 5.839, 14.51], [6.089, 10.012, 10.144], [0.465, 10.284, 16.175], [6.634, 8.382, 7.561], [3.738, 5.134, 14.649], [3.826, 2.789, 8.876], [7.323, 0.487, 10.338], [9.465, 2.589, 8.328], [0.504, 2.255, 7.865], [6.784, 8.235, 13.83], [1.072, 8.858, 10.302], [0.215, 10.23, 7.822], [10.118, 0.165, 14.878], [9.564, 5.928, 6.141], [4.754, 0.404, 9.798], [0.152, 10.073, 6.187], [9.612, 4.731, 11.764], [7.037, 4.134, 11.531], [8.408, 1.641, 5.892], [4.251, 2.934, 7.336], [5.741, 6.997, 7.562], [3.053, 2.165, 11.273], [5.97, 5.375, 7.483], [7.142, 5.053, 6.42], [4.871, 5.509, 10.917], [5.689, 0.572, 6.154], [8.088, 7.968, 7.017], [10.138, 7.206, 8.452], [0.212, 4.061, 12.765], [1.722, 0.131, 12.363], [6.384, 5.223, 10.516], [8.391, 1.663, 7.526], [0.459, 7.372, 9.875], [6.766, 9.087, 9.003], [2.854, 0.858, 6.199], [1.548, 0.157, 5.527], [4.211, 0.313, 5.484], [1.225, 0.886, 10.014], [0.793, 10.238, 11.067], [9.917, 3.682, 14.174], [1.72, 6.41, 10.04], [8.681, 6.615, 13.3], [9.889, 7.225, 11.076], [4.683, 4.481, 7.037], [7.702, 6.868, 14.566], [2.075, 1.783, 12.52], [1.526, 4.958, 12.85], [9.259, 2.231, 9.889], [3.076, 2.492, 6.274], [6.68, 2.782, 12.298], [7.506, 6.376, 10.847], [6.43, 4.784, 8.919], [9.718, 10.498, 11.378], [9.149, 4.119, 7.932], [5.476, 8.727, 13.001], [2.651, 0.53, 7.81], [4.361, 7.443, 13.127], [9.586, 7.378, 6.918], [9.504, 0.503, 5.493], [8.792, 3.213, 5.493], [6.974, 1.133, 5.303], [5.496, 2.238, 11.329], [6.045, 9.573, 6.648], [4.285, 1.928, 10.256], [5.433, 1.809, 7.19], [8.686, 4.574, 6.438], [0.65, 2.551, 12.274], [8.675, 1.13, 10.9], [8.868, 6.187, 11.745], [1.196, 0.878, 8.443], [8.098, 1.858, 12.25], [10.424, 8.464, 6.021], [6.205, 0.368, 18.562], [9.769, 5.095, 17.646], [2.689, 1.984, 13.986], [8.225, 6.579, 17.67], [10.017, 1.382, 21.882], [4.717, 1.613, 17.918], [4.744, 5.404, 19.673], [8.172, 2.794, 20.007], [2.944, 3.918, 16.055], [9.926, 4.079, 19.528], [9.996, 9.115, 19.473], [6.719, 9.274, 19.638], [6.517, 5.161, 23.27], [1.373, 2.744, 20.094], [4.768, 9.113, 23.635], [3.291, 0.469, 18.853], [4.768, 7.745, 22.164], [3.04, 7.881, 18.118], [3.012, 3.91, 21.684], [6.516, 6.628, 21.876], [10.02, 3.91, 21.688], [10.016, 5.159, 23.273], [3.014, 1.381, 21.879], [8.196, 1.436, 18.067], [4.764, 3.863, 23.635], [1.269, 9.109, 23.636], [8.466, 5.56, 15.644], [10.016, 6.629, 21.88], [4.798, 8.257, 19.962], [1.269, 3.862, 23.647], [1.266, 1.052, 23.697], [8.266, 1.056, 23.696], [2.783, 2.864, 17.946], [8.263, 6.307, 23.694], [6.524, 3.908, 21.687], [4.768, 1.054, 23.689], [4.742, 2.79, 19.891], [4.767, 2.494, 22.164], [6.524, 9.158, 21.681], [1.314, 1.394, 18.505], [1.266, 7.744, 22.162], [1.265, 6.306, 23.694], [8.267, 7.746, 22.162], [3.022, 4.15, 19.553], [6.368, 5.451, 17.601], [1.057, 4.712, 15.994], [6.606, 2.817, 17.946], [1.215, 7.912, 20.009], [10.017, 10.406, 23.268], [2.842, 9.183, 19.623], [1.092, 10.383, 19.79], [4.758, 7.546, 16.052], [3.018, 6.63, 21.88], [6.519, 10.409, 23.266], [10.019, 9.158, 21.68], [8.278, 8.002, 20.065], [6.52, 4.155, 19.523], [7.63, 0.648, 16.244], [1.266, 2.497, 22.171], [8.269, 2.498, 22.169], [3.016, 10.406, 23.266], [8.272, 3.864, 23.646], [9.874, 7.721, 17.978], [8.198, 5.327, 19.503], [3.016, 5.158, 23.271], [6.52, 1.38, 21.877], [4.532, 0.191, 16.495], [4.768, 6.306, 23.697], [8.27, 9.112, 23.638], [4.782, 6.832, 18.175], [3.016, 9.158, 21.679], [10.044, 2.444, 18.329], [3.321, 5.326, 17.477], [10.181, 10.4, 17.627], [6.602, 2.824, 13.898], [9.814, 4.365, 15.908], [4.722, 6.535, 14.659], [4.922, 9.897, 13.935], [6.537, 8.045, 18.034], [1.558, 1.057, 16.451], [1.264, 6.586, 17.749], [4.655, 2.899, 16.234], [6.271, 9.438, 15.989], [5.715, 9.104, 11.448], [2.966, 5.981, 11.675], [6.559, 3.908, 15.882], [8.671, 3.006, 16.235], [8.449, 10.483, 19.5], [1.257, 5.173, 19.414], [3.043, 10.5, 15.002], [7.892, 7.79, 15.913], [8.686, 1.625, 14.497], [1.473, 9.055, 15.902]]}, "structure_after_r2SCAN": {"cell_angstrom": [10.5, 10.5, 29.0], "elements": "O Si Si Si O O O Si O O O O O O O Si O O Si Si O O Si O O Si O O Si O Si O Si O Si O O O Si O O O O O Si Si O O O Si O O O O Si O O Si O O O O O Si O Si O Si Si Si O O O O O Hf O Hf O O Hf Hf Hf Hf Hf O O O Hf O O O O Hf O Hf O O O O O O O O O O O O O Hf O Hf Hf O Hf Hf O O O O Hf Hf O O O Hf O O Hf O Hf Hf Hf O O O Hf O O O O Hf O O O O O Ge Ge O O O Gd O Gd O Gd Gd O O O Gd O Gd O", "tags": "111010100110101011000100100011101000011111101111011010101000010100111010111121111111212121222221221212221222122122211111211122211122221122122121111111111111111111111", "positions_angstrom": [[6.154, 5.98, 14.374], [6.05, 10.036, 10.091], [0.17, 10.246, 16.074], [6.634, 8.382, 7.561], [3.55, 5.264, 14.444], [3.826, 2.789, 8.876], [7.292, 0.512, 10.327], [9.465, 2.589, 8.328], [0.504, 2.255, 7.865], [6.588, 8.363, 13.746], [1.064, 8.9, 10.338], [0.215, 10.23, 7.822], [9.866, 0.041, 14.727], [9.564, 5.928, 6.141], [4.714, 0.429, 9.764], [0.152, 10.073, 6.187], [9.502, 4.837, 11.658], [6.924, 4.296, 11.596], [8.408, 1.641, 5.892], [4.251, 2.934, 7.336], [5.741, 6.997, 7.562], [3.035, 2.198, 11.289], [5.97, 5.375, 7.483], [7.142, 5.053, 6.42], [4.811, 5.631, 10.816], [5.689, 0.572, 6.154], [8.088, 7.968, 7.017], [10.138, 7.206, 8.452], [0.067, 4.13, 12.664], [1.651, 0.226, 12.394], [6.329, 5.319, 10.474], [8.391, 1.663, 7.526], [0.433, 7.424, 9.872], [6.766, 9.087, 9.003], [2.854, 0.858, 6.199], [1.548, 0.157, 5.527], [4.211, 0.313, 5.484], [1.217, 0.904, 10.015], [0.751, 10.282, 11.081], [9.737, 3.763, 14.05], [1.673, 6.441, 10.018], [8.509, 6.76, 13.19], [9.838, 7.334, 11.051], [4.683, 4.481, 7.037], [7.52, 7.002, 14.451], [1.973, 1.902, 12.482], [1.39, 4.992, 12.809], [9.24, 2.255, 9.88], [3.076, 2.492, 6.274], [6.602, 2.877, 12.229], [7.457, 6.477, 10.709], [6.43, 4.784, 8.919], [9.676, 10.555, 11.38], [9.149, 4.119, 7.932], [5.297, 8.849, 12.897], [2.651, 0.53, 7.81], [4.164, 7.59, 13.018], [9.586, 7.378, 6.918], [9.504, 0.503, 5.493], [8.792, 3.213, 5.493], [6.974, 1.133, 5.303], [5.492, 2.331, 11.204], [6.045, 9.573, 6.648], [4.248, 1.94, 10.236], [5.433, 1.809, 7.19], [8.686, 4.574, 6.438], [0.54, 2.625, 12.164], [8.619, 1.169, 10.878], [8.776, 6.306, 11.66], [1.196, 0.878, 8.443], [8.025, 1.972, 12.17], [10.424, 8.464, 6.021], [5.914, 0.525, 18.372], [9.505, 5.243, 17.485], [2.492, 2.154, 13.982], [7.974, 6.722, 17.551], [9.724, 1.578, 21.66], [4.441, 1.778, 17.745], [4.459, 5.564, 19.496], [7.891, 2.953, 19.806], [2.714, 4.056, 15.847], [9.699, 4.243, 19.33], [9.713, 9.278, 19.292], [6.43, 9.44, 19.443], [6.224, 5.357, 23.049], [1.1, 2.925, 19.878], [4.475, 9.309, 23.413], [3.01, 0.639, 18.666], [4.475, 7.941, 21.943], [2.812, 8.038, 17.957], [2.719, 4.106, 21.463], [6.223, 6.824, 21.654], [9.727, 4.106, 21.466], [9.723, 5.355, 23.052], [2.721, 1.577, 21.658], [7.925, 1.613, 17.961], [4.47, 4.059, 23.413], [0.976, 9.305, 23.415], [8.255, 5.701, 15.489], [9.722, 6.825, 21.658], [4.521, 8.432, 19.78], [0.975, 4.059, 23.425], [0.972, 1.248, 23.475], [7.973, 1.252, 23.474], [2.474, 3.008, 17.708], [7.97, 6.503, 23.472], [6.23, 4.104, 21.466], [4.474, 1.25, 23.467], [4.444, 2.963, 19.671], [4.474, 2.691, 21.942], [6.231, 9.354, 21.46], [1.045, 1.536, 18.307], [0.973, 7.94, 21.94], [0.972, 6.502, 23.472], [7.974, 7.942, 21.941], [2.732, 4.321, 19.321], [6.121, 5.611, 17.466], [0.833, 4.861, 15.837], [6.337, 2.973, 17.788], [0.938, 8.107, 19.806], [9.723, 10.602, 23.046], [2.561, 9.356, 19.427], [0.813, 10.556, 19.596], [4.484, 7.697, 15.905], [2.725, 6.826, 21.658], [6.226, 10.605, 23.045], [9.726, 9.354, 21.459], [7.981, 8.166, 19.857], [6.241, 4.336, 19.328], [7.411, 0.826, 16.128], [0.973, 2.693, 21.949], [7.975, 2.695, 21.947], [2.722, 10.602, 23.044], [7.978, 4.06, 23.424], [9.589, 7.864, 17.833], [7.94, 5.466, 19.342], [2.722, 5.354, 23.05], [6.227, 1.576, 21.655], [4.251, 0.35, 16.33], [4.475, 6.502, 23.475], [7.977, 9.308, 23.416], [4.521, 6.983, 18.015], [2.723, 9.354, 21.458], [9.786, 2.58, 18.171], [3.102, 5.468, 17.267], [9.867, 10.499, 17.487], [6.434, 2.822, 13.815], [9.59, 4.503, 15.769], [4.534, 6.664, 14.538], [4.719, 10.051, 13.774], [6.252, 8.204, 17.857], [1.255, 1.035, 16.286], [1.024, 6.819, 17.436], [4.406, 3.057, 16.089], [6.06, 9.606, 15.877], [5.626, 9.126, 11.36], [2.908, 6.017, 11.672], [6.347, 4.02, 15.722], [8.463, 3.138, 16.108], [8.151, 10.636, 19.333], [1.0, 5.348, 19.175], [2.767, 10.522, 14.864], [7.691, 7.923, 15.8], [8.58, 1.69, 14.414], [1.162, 8.976, 15.916]]}, "run_times": ["melt and quench of 2 cells with the learned potential PET-MAD, 64 runs (165 atoms): 3,140 to 6,475 s each on 4 vCPUs (AMD EPYC, Intel Xeon).", "r²SCAN relaxation in VASP, 128 runs (165 atoms): 1,196 to 7,557 s each on 16 vCPUs (AMD EPYC, Intel Xeon).", "HSE06 single point in VASP, 4 runs (165 atoms): 1,632 to 2,377 s each on 16 vCPUs (AMD EPYC)."]}